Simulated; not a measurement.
{"formula": "SrAl2S4", "space_group": "Fddd", "property": "band gap under pressure", "method": {"name": "r²SCAN, from cells of slightly less and more volume with the shape and atoms relaxed, at 0 K", "program": "dft", "known_error": "In our tests of r²SCAN on nine mostly stiff crystals without moments, the gap's dE/d ln V was on average 1.0 eV from the measured one and its dE/dP 7 meV per GPa, though a soft crystal's error per GPa can be many times that."}, "notes": ["The remaining notes are on the crystal's structure and ground state.", "The gap in r²SCAN is typically 20 to 30% too narrow, by our tests."], "values": {"gap_slope_with_pressure_meV_per_GPa": -46.9, "gap_slope_with_log_volume_eV": 2.0, "least_direct_gap_slope_with_log_volume_eV": 1.69, "hydrostatic_bulk_modulus_GPa": 42.6}, "structure": {"origin_choice": 2, "cell": {"a": 12.174, "b": 20.55, "c": 21.04}, "sites": [["Sr", "8a", 0.125, 0.125, 0.125], ["Sr", "8b", 0.125, 0.125, 0.625], ["Sr", "16g", 0.125, 0.125, 0.3736], ["Al", "32h", 0.084, 0.303, 0.2499], ["Al", "32h", 0.1219, 0.2627, 0.7504], ["S", "32h", 0.0007, 0, 0.9189], ["S", "32h", 0.0009, 0.2503, 0.6693], ["S", "32h", 0.0097, 0.3459, 0.4992], ["S", "32h", 0.014, 0.0747, 0.7507]], "relaxed_in": "r²SCAN", "starting_structure": "a calculated one from the Materials Project"}, "ground_state": {"method": "r²SCAN", "program": "dft", "energy_above_hull_meV_per_atom": 0, "band_gap_eV": 4.16, "magnetic_order": "none"}, "notes_on_the_results": {"notes": ["With 2% less and more volume (steps of 0.02 in ln V), and the shape and atoms relaxed, the pressure changes by +0.89 and −0.81 GPa, which is a bulk modulus of 42.6 GPa. Each 1% of volume changes a by 0.21%, b by 0.27% and c by 0.52%.", "The r²SCAN gap changes by −42 meV when squeezed and by +38 meV when stretched, so dE/d ln V is 2.00 eV and dE/dP is −46.9 meV per GPa.", "The least direct gap changes by −35 meV when squeezed and by +32 meV when stretched, so its dE/d ln V is 1.69 eV and its dE/dP is −39.6 meV per GPa."]}, "run_times": {"this_property": ["r²SCAN relaxation in a fixed cell, 6 runs (56 atoms, 32 k-points): from 30 s (1 step) to 82 s (4 steps) on 16 vCPUs (AMD EPYC), summing to 6.2 min.", "r²SCAN single point with band energies, 3 runs (56 atoms, 2×2×2 k-mesh, bands at 13 k-points): 26 to 36 s each on 16 vCPUs (AMD EPYC), summing to 91 s.", "Together these used 2.1 vCPU-hours."]}}